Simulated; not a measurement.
{"series": "HfO2 with 2n Y on cation sites, n Ti on cation sites and n anion vacancies, in a cell of 32 formula units, stress-free", "what_changes": "the number n", "about": "These values are gathered from the members' own records, and the series may have further members that aren't given here. A pair of members is compared in the methods that have both. The methods disagree on it if two put it in opposite orders, each by more than any stated margin, and it's otherwise too close to tell if one is within that margin. Signs are counted likewise. A percentage is null where the mean size is within the margin. Agreement between methods doesn't show that they're right.", "quantities": [{"quantity": "the monoclinic (P2₁/c) phase's energy over the polar phase's, in meV per formula unit", "methods_and_checks": ["DFT, from structures that the learned potential PET-MAD proposed. Each semilocal functional has its own relaxations, and any other method is a single point on those of r²SCAN+rVV10. The nearest checks against measurements follow, for r²SCAN+rVV10. The tetragonal phase's energy over the monoclinic's at 0 K, against the heats of that change in hot HfO2 and ZrO2: 28% too high on 2 values (mark 30%); the change is 98% off. This missed our marks. Whether the dopants with which one lab found a high remanent polarisation (Y, La, Sr, Ba, Nd, Sm and Er) favour polar over monoclinic HfO2, at 6.25%, more than those with a low one (Al, Ga, In, Mg, Co and Ni): 42 of 42 pairs go the right way. This met our marks. The order within either group wasn't tested. Which way HfO2's phases move with more Y, Sr, Ba, Mg or Ce, against experiment: 5 of 6 go the right way. This met our marks. The wrong one is Mg's."], "members": [{"member": "n = 0 (Hf32O64)", "r²SCAN+rVV10": -44.2, "r²SCAN": -61.7, "PBEsol": -60.8, "LDA": -49.6, "HSE06": -69.3, "RPA@r²SCAN": -45.1}, {"member": "n = 1 (Hf29Y2TiO63)", "r²SCAN+rVV10": -40.6, "r²SCAN": -57.1, "PBEsol": -55.9, "LDA": -44.5, "HSE06": -65.9}, {"member": "n = 2 (Hf26Y4Ti2O62)", "note": "Its own record lists a doubt. The cell that is listed as the polar phase is strongly distorted, and lies 25% of the way to the antipolar phase.", "r²SCAN": -38.9, "PBEsol": -37.7, "LDA": -23.2, "HSE06": -47.1}]}, {"quantity": "the tetragonal (P4₂/nmc) phase's energy over the polar phase's, in meV per formula unit", "methods_and_checks": ["DFT, from structures that the learned potential PET-MAD proposed. Each semilocal functional has its own relaxations, and any other method is a single point on those of r²SCAN+rVV10. The nearest checks against measurements follow, for r²SCAN+rVV10. The tetragonal phase's energy over the monoclinic's at 0 K, against the heats of that change in hot HfO2 and ZrO2: 28% too high on 2 values (mark 30%); the change is 98% off. This missed our marks. Whether the dopants with which one lab found a high remanent polarisation (Y, La, Sr, Ba, Nd, Sm and Er) favour polar over monoclinic HfO2, at 6.25%, more than those with a low one (Al, Ga, In, Mg, Co and Ni): 42 of 42 pairs go the right way. This met our marks. The order within either group wasn't tested. Which way HfO2's phases move with more Y, Sr, Ba, Mg or Ce, against experiment: 5 of 6 go the right way. This met our marks. The wrong one is Mg's."], "members": [{"member": "n = 0 (Hf32O64)", "r²SCAN+rVV10": 81.3, "r²SCAN": 82.7, "PBEsol": 75.3, "LDA": 68.3, "HSE06": 77.2, "RPA@r²SCAN": 74.4}, {"member": "n = 1 (Hf29Y2TiO63)", "r²SCAN+rVV10": 24.8, "r²SCAN": 28.7, "PBEsol": 23.3, "LDA": 13.3, "HSE06": 24.0}, {"member": "n = 2 (Hf26Y4Ti2O62)", "note": "Its own record lists a doubt. The cell that is listed as the polar phase is strongly distorted, and lies 25% of the way to the antipolar phase. The cell that is listed as tetragonal is so only on average. It has distorted with the cell's own period, and only 46% of the Hf and Zr that could have eight bonds keep them. An undistorted tetragonal phase would lie higher.", "r²SCAN": -15.4, "PBEsol": -17.6, "LDA": -26.2, "HSE06": -17.9}]}, {"quantity": "the polar phase's gap, in eV", "methods_and_checks": ["DFT, from structures that the learned potential PET-MAD proposed. Each semilocal functional has its own relaxations, and any other method is a single point on those of r²SCAN+rVV10. The gap counts a defect's level. The nearest checks against measurements follow. The HSE06 gap, against a film of Hf0.5Zr0.5O2: 6% too high on 1 value (mark 10%). This met our marks."], "members": [{"member": "n = 0 (Hf32O64)", "r²SCAN+rVV10": 4.98, "r²SCAN": 4.98, "PBEsol": 4.38, "LDA": 4.37, "HSE06": 6.14, "G₀W₀@r²SCAN": 6.47}, {"member": "n = 1 (Hf29Y2TiO63)", "r²SCAN+rVV10": 3.05, "r²SCAN": 3.03, "PBEsol": 2.68, "LDA": 2.7, "HSE06": 4.32}, {"member": "n = 2 (Hf26Y4Ti2O62)", "note": "Its own record lists a doubt. The cell that is listed as the polar phase is strongly distorted, and lies 25% of the way to the antipolar phase.", "r²SCAN+rVV10": 3.37, "r²SCAN": 3.37, "PBEsol": 3.0, "LDA": 3.01, "HSE06": 4.59}], "agreement": {"margin": 0.03, "all methods": {"on_each_member's_sign": {"agree": 3, "disagree": 0}, "on_each_pair's_order": {"agree": 3, "disagree": 0}}, "r²SCAN against r²SCAN+rVV10": {"on_each_member's_sign": {"agree": 3, "disagree": 0}, "on_each_pair's_order": {"agree": 3, "disagree": 0}, "mean_difference": -0.00667, "mean_absolute_difference_as_percent_of_the_mean_size": 0.2, "mean_absolute_difference_in_changes_between_members_as_percent_of_their_mean_size": 1.0}, "PBEsol against r²SCAN+rVV10": {"on_each_member's_sign": {"agree": 3, "disagree": 0}, "on_each_pair's_order": {"agree": 3, "disagree": 0}, "mean_difference": -0.447, "mean_absolute_difference_as_percent_of_the_mean_size": 11.8, "mean_absolute_difference_in_changes_between_members_as_percent_of_their_mean_size": 11.9}, "LDA against r²SCAN+rVV10": {"on_each_member's_sign": {"agree": 3, "disagree": 0}, "on_each_pair's_order": {"agree": 3, "disagree": 0}, "mean_difference": -0.44, "mean_absolute_difference_as_percent_of_the_mean_size": 11.6, "mean_absolute_difference_in_changes_between_members_as_percent_of_their_mean_size": 13.5}, "HSE06 against r²SCAN+rVV10": {"on_each_member's_sign": {"agree": 3, "disagree": 0}, "on_each_pair's_order": {"agree": 3, "disagree": 0}, "mean_difference": 1.22, "mean_absolute_difference_as_percent_of_the_mean_size": 32.0, "mean_absolute_difference_in_changes_between_members_as_percent_of_their_mean_size": 5.7}}}, {"quantity": "the barrier to uniform reversal by the tetragonal structure, in meV per formula unit", "methods_and_checks": ["DFT, from structures that the learned potential PET-MAD proposed. Each semilocal functional has its own relaxations, and any other method is a single point on those of r²SCAN+rVV10. A barrier is its top over the starting state, so it leaves out the larger climb from any lower structure on the way. Barriers have no measured values. The nearest checks against measurements follow, for r²SCAN+rVV10. The steepest slope of a uniform reversal's energy against its polarisation, on the route where it's least, against the coercive fields along c of (111) HfO2 films with Ce, Y or Zr: 7.7 times as large on 5 values (mark 50%). This missed our marks. Films switch by nuclei and moving walls."], "members": [{"member": "n = 0 (Hf32O64)", "r²SCAN+rVV10": 85.6, "r²SCAN": 84.6, "PBEsol": 79.8, "LDA": 78.9, "HSE06": 80.2, "RPA@r²SCAN": 83.9}, {"member": "n = 1 (Hf29Y2TiO63)", "r²SCAN+rVV10": 49.7, "r²SCAN": 48.9, "PBEsol": 46.7, "LDA": 48.1, "HSE06": 46.8}, {"member": "n = 2 (Hf26Y4Ti2O62)", "note": "No value, as the reversed state distorted past our own limits for counting it as that phase, or changed its variant."}], "agreement": {"margin": 2.0, "all methods": {"on_each_member's_sign": {"agree": 2, "disagree": 0}, "on_each_pair's_order": {"agree": 1, "disagree": 0}}, "r²SCAN against r²SCAN+rVV10": {"on_each_member's_sign": {"agree": 2, "disagree": 0}, "on_each_pair's_order": {"agree": 1, "disagree": 0}, "mean_difference": -0.9, "mean_absolute_difference_as_percent_of_the_mean_size": 1.3, "mean_absolute_difference_in_changes_between_members_as_percent_of_their_mean_size": 0.6}, "PBEsol against r²SCAN+rVV10": {"on_each_member's_sign": {"agree": 2, "disagree": 0}, "on_each_pair's_order": {"agree": 1, "disagree": 0}, "mean_difference": -4.4, "mean_absolute_difference_as_percent_of_the_mean_size": 6.5, "mean_absolute_difference_in_changes_between_members_as_percent_of_their_mean_size": 7.8}, "LDA against r²SCAN+rVV10": {"on_each_member's_sign": {"agree": 2, "disagree": 0}, "on_each_pair's_order": {"agree": 1, "disagree": 0}, "mean_difference": -4.15, "mean_absolute_difference_as_percent_of_the_mean_size": 6.1, "mean_absolute_difference_in_changes_between_members_as_percent_of_their_mean_size": 14.2}, "HSE06 against r²SCAN+rVV10": {"on_each_member's_sign": {"agree": 2, "disagree": 0}, "on_each_pair's_order": {"agree": 1, "disagree": 0}, "mean_difference": -4.15, "mean_absolute_difference_as_percent_of_the_mean_size": 6.1, "mean_absolute_difference_in_changes_between_members_as_percent_of_their_mean_size": 7.0}}}, {"quantity": "the barrier to uniform reversal across the cation planes, in meV per formula unit", "methods_and_checks": ["DFT, from structures that the learned potential PET-MAD proposed. Each semilocal functional has its own relaxations, and any other method is a single point on those of r²SCAN+rVV10. A barrier is its top over the starting state, so it leaves out the larger climb from any lower structure on the way. Barriers have no measured values. The nearest checks against measurements follow, for r²SCAN+rVV10. The steepest slope of a uniform reversal's energy against its polarisation, on the route where it's least, against the coercive fields along c of (111) HfO2 films with Ce, Y or Zr: 7.7 times as large on 5 values (mark 50%). This missed our marks. Films switch by nuclei and moving walls."], "members": [{"member": "n = 0 (Hf32O64)", "r²SCAN+rVV10": 167.7, "r²SCAN": 182.0, "PBEsol": 170.5, "LDA": 166.2, "HSE06": 200.1, "RPA@r²SCAN": 180.2}, {"member": "n = 1 (Hf29Y2TiO63)", "r²SCAN+rVV10": 155.6, "r²SCAN": 165.2, "PBEsol": 154.4, "LDA": 153.6, "HSE06": 178.8}, {"member": "n = 2 (Hf26Y4Ti2O62)", "note": "Its own record lists a doubt. The cell that is listed as the polar phase is strongly distorted, and lies 25% of the way to the antipolar phase.", "r²SCAN": 159.2, "PBEsol": 150.7, "LDA": 158.0, "HSE06": 166.4}]}, {"quantity": "the barrier on the lowest free path found, in meV per formula unit", "methods_and_checks": ["DFT, from structures that the learned potential PET-MAD proposed. Each semilocal functional has its own relaxations, and any other method is a single point on those of r²SCAN+rVV10. A barrier is its top over the starting state, so it leaves out the larger climb from any lower structure on the way. On a free path the rows of atoms needn't reverse in step, so its barrier depends on the cell's size. The main method is r²SCAN+rVV10. The other methods have only the saddle that is highest in the main one. Barriers have no measured values. The nearest checks against measurements follow, for r²SCAN+rVV10. The steepest slope of a uniform reversal's energy against its polarisation, on the route where it's least, against the coercive fields along c of (111) HfO2 films with Ce, Y or Zr: 7.7 times as large on 5 values (mark 50%). This missed our marks. Films switch by nuclei and moving walls."], "members": [{"member": "n = 0 (Hf32O64)", "r²SCAN+rVV10": 60.9, "r²SCAN": 65.4, "PBEsol": 60.0, "LDA": 59.7}, {"member": "n = 1 (Hf29Y2TiO63)", "r²SCAN+rVV10": 37.2, "r²SCAN": 38.0, "PBEsol": 33.7, "LDA": 27.5, "HSE06": 34.1}, {"member": "n = 2 (Hf26Y4Ti2O62)", "note": "Not every route had a reversed state to search towards. Its own record lists a doubt. The cell that is listed as the polar phase is strongly distorted, and lies 25% of the way to the antipolar phase.", "r²SCAN": 49.0, "PBEsol": 49.6, "LDA": 56.1, "HSE06": 48.3}]}, {"quantity": "the polarisation that reverses by the tetragonal structure, in μC/cm²", "methods_and_checks": ["DFT, from structures that the learned potential PET-MAD proposed. Each semilocal functional has its own relaxations, and any other method is a single point on those of r²SCAN+rVV10. The nearest checks against measurements follow, for r²SCAN+rVV10. The polarisation by the tetragonal route, against spontaneous ones inferred from Y-doped HfO2 films: 12% off on 3 values (mark 20%). This met our marks. That polarisation, against √3 times the remanent one of (111) HfO2 films with Ce, Y or Zr: 2.1 times as large on 5 values (mark 20%); the changes are 46% off; 2 of 2 go the right way. This missed our marks. A remanent value counts only the part of a film that is polar and switches."], "members": [{"member": "n = 0 (Hf32O64)", "r²SCAN+rVV10": 53.9, "r²SCAN": 52.2, "PBEsol": 54.4, "LDA": 56.9}, {"member": "n = 1 (Hf29Y2TiO63)", "r²SCAN+rVV10": 49.1, "r²SCAN": 47.4, "PBEsol": 49.5, "LDA": 51.6}, {"member": "n = 2 (Hf26Y4Ti2O62)", "note": "No value, as the reversed state distorted past our own limits for counting it as that phase, or changed its variant."}], "agreement": {"margin": 0.3, "all methods": {"on_each_member's_sign": {"agree": 2, "disagree": 0}, "on_each_pair's_order": {"agree": 1, "disagree": 0}}, "r²SCAN against r²SCAN+rVV10": {"on_each_member's_sign": {"agree": 2, "disagree": 0}, "on_each_pair's_order": {"agree": 1, "disagree": 0}, "mean_difference": -1.7, "mean_absolute_difference_as_percent_of_the_mean_size": 3.3, "mean_absolute_difference_in_changes_between_members_as_percent_of_their_mean_size": 0.0}, "PBEsol against r²SCAN+rVV10": {"on_each_member's_sign": {"agree": 2, "disagree": 0}, "on_each_pair's_order": {"agree": 1, "disagree": 0}, "mean_difference": 0.45, "mean_absolute_difference_as_percent_of_the_mean_size": 0.9, "mean_absolute_difference_in_changes_between_members_as_percent_of_their_mean_size": 2.1}, "LDA against r²SCAN+rVV10": {"on_each_member's_sign": {"agree": 2, "disagree": 0}, "on_each_pair's_order": {"agree": 1, "disagree": 0}, "mean_difference": 2.75, "mean_absolute_difference_as_percent_of_the_mean_size": 5.3, "mean_absolute_difference_in_changes_between_members_as_percent_of_their_mean_size": 10.4}}}, {"quantity": "the polarisation that reverses across the cation planes, in μC/cm²", "methods_and_checks": ["DFT, from structures that the learned potential PET-MAD proposed. Each semilocal functional has its own relaxations, and any other method is a single point on those of r²SCAN+rVV10. The nearest checks against measurements follow, for r²SCAN+rVV10. The polarisation by the tetragonal route, against spontaneous ones inferred from Y-doped HfO2 films: 12% off on 3 values (mark 20%). This met our marks. That polarisation, against √3 times the remanent one of (111) HfO2 films with Ce, Y or Zr: 2.1 times as large on 5 values (mark 20%); the changes are 46% off; 2 of 2 go the right way. This missed our marks. A remanent value counts only the part of a film that is polar and switches."], "members": [{"member": "n = 0 (Hf32O64)", "r²SCAN+rVV10": 68.2, "r²SCAN": 69.3, "PBEsol": 67.7, "LDA": 67.4}, {"member": "n = 1 (Hf29Y2TiO63)", "r²SCAN+rVV10": 68.2, "r²SCAN": 69.2, "PBEsol": 67.9, "LDA": 67.7}, {"member": "n = 2 (Hf26Y4Ti2O62)", "note": "Its own record lists a doubt. The cell that is listed as the polar phase is strongly distorted, and lies 25% of the way to the antipolar phase.", "r²SCAN": 71.1, "PBEsol": 70.5, "LDA": 71.0}]}]}